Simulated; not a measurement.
{"formula": "InGaN2", "space_group": "Pmc2_1", "property": "core-level shift in X-ray photoemission", "of": {"line": "In 3d", "reference": "indium, in space group 139"}, "method": {"name": "r²SCAN without spin–orbit coupling, with a core electron taken out of one atom in a supercell of 64 atoms, and the valence electrons relaxed (ΔSCF). Our own script subtracts the reference crystal's result", "program": "VASP 6.6.1, with our DFT code and pydefect 0.10.1 for a charged supercell's images", "known_error": "In our tests on 31 lines of mostly covalent crystals with a gap and no oxygen or halogen, it missed the measured shifts by 0.3 eV on average, usually too high, and by about 0.9 in diamond, AlN and ZnS, while in ionic oxides most shifts were about 1 eV too high."}, "notes": ["The hole leaves the supercell charged. The screening part includes a correction of +0.33 eV for its periodic images, with the electrons' permittivity of 6.7 to 6.8 that our DFT code gives in r²SCAN.", "Counted from the valence band's top, as the known error's measurements of such crystals are too, a shift tells as much of that top as of the atom's charge. Counted from the Fermi level, as most spectra are, the line would lie higher by up to that top's real distance from the conduction band. The top is r²SCAN's, whose error differs between kinds of state, so a small shift between two crystals with unlike tops may be the functional's.", "A positive shift is a higher binding energy than the reference's. The initial-state part is from the level's depth in the ground state, and the screening part is positive where the hole is screened less well than in the reference. Satellites, vibrations and surfaces are left out.", "The level's depth is from the crystal's own cell, and the screening part from two runs of the supercell with the same settings, with the hole and without. There the hole's atom is a species of its own, and the others may have softer PAW files.", "The reference was calculated at its measured structure."], "values": {"binding_energy_from_the_valence_band_top_eV": 443.12, "binding_energy_shift_eV": -0.78, "initial_state_part_eV": -1.91, "screening_part_eV": 1.13, "counted_from": "the valence band's top", "reference_counted_from": "the Fermi level"}, "structure": {"cell": {"a": 3.344, "b": 5.855, "c": 5.452}, "sites": [["In", "2a", 0, 0.1736, 0], ["Ga", "2b", 0.5, 0.3394, 0.499], ["N", "2a", 0, 0.1838, 0.6014], ["N", "2b", 0.5, 0.3573, 0.1423]], "relaxed_in": "r²SCAN", "starting_structure": "an ordered model of a disordered alloy, made by putting other elements into a structure from the Materials Project or the Crystallography Open Database and relaxing it with the learned potential PET-OMat"}, "ground_state": {"method": "r²SCAN", "program": "our DFT code", "energy_above_hull_meV_per_atom": 33, "magnetic_order": "none"}, "notes_on_the_results": {"notes": ["The remaining notes are on the crystal's structure and ground state.", "At its size, the gap in r²SCAN is typically 20 to 40% too narrow, by our tests, and can be under half the real one."]}, "run_times": {"this_property": ["Our DFT code, r²SCAN DFPT permittivity and Born charges with their ground state (8 atoms, 320 k-points, further k-points of its own for the field's response): 20 s on 16 vCPUs (AMD EPYC).", "pydefect, image-charge correction: 2 s on 4 vCPUs (AMD EPYC).", "Its runs, timed or not, include those on its reference."]}}